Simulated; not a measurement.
{"formula": "C11H14Cl2F4N2OOs", "space_group": "P-1", "property": "orbital make-up of the electronic states", "method": {"name": "r²SCAN+rVV10, with Löwdin's projections of the states", "program": "our DFT code", "known_error": "In our tests on 61 crystals, our DFT code and VASP agreed within 0.05 eV on a centre and 1 point on a share nine times in ten, but another choice of orbitals often changes a share by 10 to 60% of itself, and typically moves a centre by 0.1 eV, or by 0.3 for an early metal's d and 0.7 for a metal's p."}, "notes": ["Our DFT code projects the states on free atoms' orbitals, made orthogonal by Löwdin's method, and our own script averages over energy, so counts and shares are approximate.", "A shell's centre is the mean energy of the middle 80% of its filled states, over all its element's atoms, and its marks are the means around their 10% and 90% points. Its count includes its share of the bonds, so a formally empty shell has one too.", "Energies are from the valence-band top, and states are counted down to −12 eV. A shell may have gaps between its marks, so its centre is a mean and needn't be a level. Weight in a distant band can pull a mark far out, and the centre too.", "The shares of the highest filled and the lowest empty state are means over any states that are degenerate with them. Those within 0.3 eV can differ, since a flatter band nearby can outweigh that state.", "The rest of the states lies in shells that aren't named, such as most elements' outer s, or in no orbital, as between the atoms. Most metals' empty p shells aren't projected on, so their neighbours' counts and shares take in part of that weight.", "These states are calculated without spin–orbit coupling, which would split Os 5d.", "The remaining notes are on the crystal's structure and ground state.", "Without a U, the gap in r²SCAN+rVV10 of a compound with moments on an open d shell can be several times too narrow.", "The magnetic orders were compared without spin–orbit coupling, which is strong on Os, and can change which is lowest.", "r²SCAN+rVV10 can choose the wrong magnetic order, or give one to a crystal that really has none."], "caution": "Some of these results are doubtful; see the notes after them.", "values": {"filled_shells": {"N 2p": {"electrons_per_atom": 2.5, "centre_eV": -7.7, "lower_mark_eV": -10.7, "upper_mark_eV": -4.3}, "H 1s": {"electrons_per_atom": 0.6, "centre_eV": -7.59, "lower_mark_eV": -9.8, "upper_mark_eV": -5.4}, "Os 5d": {"electrons_per_atom": 5.6, "centre_eV": -3.85, "lower_mark_eV": -7.5, "upper_mark_eV": -0.3}, "C 2p": {"electrons_per_atom": 2.5, "centre_eV": -6.69, "lower_mark_eV": -9.8, "upper_mark_eV": -3.5}, "O 2p": {"electrons_per_atom": 5.1, "centre_eV": -4.88, "lower_mark_eV": -8.8, "upper_mark_eV": -2.8}, "Cl 3p": {"electrons_per_atom": 5.5, "centre_eV": -3.58, "lower_mark_eV": -5.9, "upper_mark_eV": -2.3}, "F 2p": {"electrons_per_atom": 5.6, "centre_eV": -5.49, "lower_mark_eV": -7.5, "upper_mark_eV": -3.6}}, "shares_within_0.3_eV_of_the_valence_band_top_percent": {"Os 5d": 68, "Cl 3p": 17, "F 2p": 12, "C 2p": 1, "the rest": 2}, "shares_within_0.3_eV_of_the_conduction_band_bottom_percent": {"Os 5d": 69, "F 2p": 12, "Cl 3p": 9, "C 2p": 6, "N 2p": 2, "the rest": 2}, "shares_of_the_highest_filled_state_percent": {"Os 5d": 68, "Cl 3p": 18, "F 2p": 12, "C 2p": 1, "the rest": 1}, "shares_of_the_lowest_empty_state_percent": {"Os 5d": 69, "F 2p": 12, "Cl 3p": 8, "C 2p": 7, "N 2p": 2, "H 1s": 1, "the rest": 2}, "other_spins_edge_below_the_valence_band_top_eV": 0.54, "other_spins_edge_above_the_conduction_band_bottom_eV": 0.32, "top_and_bottom_have_opposite_spins": false}, "structure": {"cell": {"a": 7.73, "b": 9.832, "c": 10.342, "alpha": 83.4, "beta": 67.66, "gamma": 74.84}, "sites": [["N", "2i", 0.1706, 0.1764, 0.3569], ["N", "2i", 0.2867, 0.3148, 0.1498], ["H", "2i", 0.0175, 0.2896, 0.8187], ["H", "2i", 0.0018, 0.2964, 0.2464], ["H", "2i", 0.0782, 0.3954, 0.3402], ["H", "2i", 0.1643, 0.3751, 0.7312], ["H", "2i", 0.133, 0.3208, 0.0218], ["H", "2i", 0.1713, 0.297, 0.5087], ["H", "2i", 0.1771, 0.0472, 0.2087], ["H", "2i", 0.2609, 0.0857, 0.6503], ["H", "2i", 0.259, 0.6665, 0.9373], ["H", "2i", 0.2694, 0.8267, 0.338], ["H", "2i", 0.3103, 0.8455, 0.5625], ["H", "2i", 0.2798, 0.6468, 0.1749], ["H", "2i", 0.4122, 0.3445, 0.8042], ["H", "2i", 0.4528, 0.3114, 0.2689], ["Os", "1a", 0, 0, 0], ["Os", "1h", 0.5, 0.5, 0.5], ["C", "2i", 0.1196, 0.3036, 0.2763], ["C", "2i", 0.1936, 0.1905, 0.4776], ["C", "2i", 0.1983, 0.0485, 0.3061], ["C", "2i", 0.2442, 0.0727, 0.5535], ["C", "2i", 0.2488, 0.9284, 0.3791], ["C", "2i", 0.2713, 0.9398, 0.5043], ["C", "2i", 0.2705, 0.3244, 0.0236], ["C", "2i", 0.3898, 0.668, 0.9515], ["C", "2i", 0.4024, 0.6587, 0.0827], ["C", "2i", 0.4264, 0.3378, 0.905], ["C", "2i", 0.4522, 0.3185, 0.1641], ["O", "2i", 0.0356, 0.3853, 0.8017], ["Cl", "2i", 0.2363, 0.56, 0.4285], ["Cl", "2i", 0.319, 0.0208, 0.8914], ["F", "2i", 0.0499, 0.8481, 0.8795], ["F", "2i", 0.06, 0.8731, 0.1473], ["F", "2i", 0.3478, 0.6098, 0.6633], ["F", "2i", 0.4058, 0.3341, 0.6]], "relaxed_in": "r²SCAN+rVV10", "starting_structure": "a measured one from the Crystallography Open Database"}, "ground_state": {"method": "r²SCAN+rVV10", "program": "our DFT code", "energy_above_hull_meV_per_atom": 245, "magnetic_order": "ferromagnetic", "kind_of_order_is_decided_in_this_method": false}, "notes_on_the_results": {"notes": ["What a shell has below the lowest energy that is counted, as in the 2s bands of N, O and F, is left out, so its count can be short. That limit may run through a band here, so the marks and centres of N 2p may depend on it.", "The remaining notes are on the crystal's structure and ground state.", "Its volume ends 5% smaller than in the measured structure from which it began. The calculation leaves out thermal and zero-point expansion.", "The magnetic order is undecided, since the lowest states are too close to rank with confidence."]}, "run_times": {"this_property": ["Our DFT code, r²SCAN+rVV10 single point with density of states (70 atoms, 45 k-points, 288-point k-mesh for the density of states, spin-polarised): 11 min on 16 vCPUs (Intel Xeon)."]}}